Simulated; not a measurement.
{"step": "Ni(CH2CHCH)(Cp)* → Ni(Cp)* + CH2CHCH*", "abbreviations": {"Cp": "cyclopentadienyl, C5H5"}, "face": "NiAl(110)", "about": "Part of a network of reactions for the thermal atomic layer deposition of NiAl on itself. The slab was cut from the crystal at rev-vdW-DF2's lattice (a = 2.881 Å), and is 6.2 Å thick, with its lowest 50% of atoms held and Al and Ni outermost. In rev-vdW-DF2 it had the lowest surface energy of 8 endings of 5 low-index faces that aren't polar, each in its smallest cell, at chemical potentials midway between those of the film's equilibria with its two neighbouring solids. In rev-vdW-DF2's tests of this slab with Cl, CO and an adatom, a finer k-mesh than the energies' moved an energy of adsorption by up to 0.02 eV (1.2%), a wider cell (where the site was the same) by 0.01 eV (1.1%), and more held layers by 0.04 eV (2.9%), where the percentages are of those energies' mean size.", "method": "Plane-wave PAW DFT in our DFT code. rev-vdW-DF2 made the structures and vibrations, from starts that learned potentials proposed, and r²SCAN+rVV10, optB88-vdW and RPBE are single points on those structures. optB88-vdW is close kin to rev-vdW-DF2, so their agreement shows little, and RPBE has no dispersion, so it binds large fragments too weakly. A star marks what is adsorbed. Each fragment is alone in its cell on a clean face, where a film that grows is crowded and rough. Energies are electronic, with no zero-point energy unless they say so. The slab is Al32Ni32, with its lowest 32 atoms held, in a cell of 0.94 nm² by 25 Å, with a dipole correction. Its k-mesh is 2×2 shifted for structures and 3×3 for energies, which are extrapolated from a Gaussian smearing of 0.2 eV. Each energy had a search for lower electronic states. rev-vdW-DF2's also tested for a magnet, and the other methods have spin only where it found one. Wavenumbers are with the slab held still, so by the reduced mass the stretch of a bond to one of its atoms is too low, by up to about half where that atom is much the lighter. Reactants and products are each at their lowest found, and apart, from runs that aren't among those timed here. Atoms count as bonded within 1.22 times the sum of their covalent radii plus 0.1 Å, and hollows of different stacking aren't told apart.", "search": "The learned potential PET-MAD began 32 scans, and refined the lowest, which it also tried at 24 other places. Another learned potential climbed from 32 copies of the lowest tops. DFT tried 4 of the lowest paths, and a lower one may exist. Moves between sites and conformers are taken to be faster than the step. One calculator jumped between all these structures, which is the likely cause of any warning on its trajectory's energy.", "known_errors": ["Against 15 barriers of small molecules on Ru, Rh, Ir and NiAl, derived from measurements (three are those of functionals that match molecular beams, one of them RPBE), the mean absolute error was 0.41 eV (46% of the mean size) in rev-vdW-DF2, 0.50 (55%) in r²SCAN+rVV10, 0.35 (39%) in optB88-vdW and 0.16 (18%) in RPBE. On average rev-vdW-DF2 put the 7 from the gas 0.56 eV (77%) too low, the 5 splittings on the surface 0.29 eV (31%) too low and the 3 recombinations 0.28 eV (22%) too high. In rev-vdW-DF2, 29 differences between them of over 0.2 eV (0.87 on average) were 58% off, and 86% had the right sign. So rev-vdW-DF2 missed our pass mark (0.2 eV and 25%, with differences under 50% off and 85% right in sign). RPBE met it. Trends between faces are barely tested. No measured case had a halogen, a precursor or a large ligand, or was on Mo or a silicide.", "In all 26 whole reactions that were checked against tabulated enthalpies (of metal halides, carbonyls and RuO₄), all four methods put the way from the gaseous precursor to the film too far uphill, by a mean 1.6 to 1.9 eV a molecule (47% to 57% of the mean size). Their spread doesn't show this error, and how it's shared among the steps is unknown.", "A random 162 steps were searched again on PET-MAD alone, about three times as hard and from another seed. In rev-vdW-DF2 its top was over 0.1 eV lower (about 14% of a typical barrier) in 24, and that much higher in 11. Only 10 of the lower ones were converged saddles that lead to the products, and those were at most 0.5 eV lower.", "As a test of the program alone, VASP made r²SCAN+rVV10 single points on the same structures for 1099 steps of smaller fragments without spin. Its barriers differed from our DFT code's by a mean 0.004 eV (0.6% of their mean size), and by at most 0.03."], "outcome": "The top is a saddle that was converged on DFT's forces, with a negative curvature along its mode. DFT relaxations from its two sides gave the structures before and after it. Those could stop at 0.05 eV/Å, so either may be a shelf and no true minimum.", "top_above_the_reactants_eV": {"rev-vdW-DF2": 0.07, "r²SCAN+rVV10": 0.13, "optB88-vdW": 0.02, "RPBE": 0.13, "range": "0.11 eV, of values near zero (0.11 eV without RPBE)"}, "reaction_energy_eV": {"rev-vdW-DF2": -0.26, "r²SCAN+rVV10": -0.28, "optB88-vdW": -0.33, "RPBE": -0.27, "range": "0.07 eV, 25% of their mean size (0.07 eV without RPBE)", "signs": "agree"}, "rates": {"about": "By transition-state theory, at kT/h over the highest in free energy of the top and the two sides, with no tunnelling, diffusion or count of equivalent paths. Where two fragments meet, a constant is per site, and is to be multiplied by both coverages. The adsorbate's atoms vibrate harmonically on a rigid slab, with imaginary modes and those under 50 cm⁻¹ raised to that, which understates the entropy of what is loosely bound.", "°C": [200, 300, 400], "forward": {"rev-vdW-DF2_zero_point_change_to_the_top_eV": -0.03, "rev-vdW-DF2_prefactor_over_the_top_at_300_°C_per_s": "3.4e+12", "log10_rate_constant_per_s": {"rev-vdW-DF2": [12.0, 12.1, 12.2], "r²SCAN+rVV10": [11.4, 11.7, 11.8], "optB88-vdW": [12.6, 12.6, 12.6], "RPBE": [11.4, 11.6, 11.7], "range": [1.2, 1.0, 0.9], "range_without_RPBE": [1.2, 0.9, 0.8]}}, "backward": {"rev-vdW-DF2_zero_point_change_to_the_top_eV": -0.01, "rev-vdW-DF2_prefactor_over_the_top_at_300_°C_per_s": "3.6e+12", "log10_rate_constant_per_s": {"rev-vdW-DF2": [9.1, 9.7, 10.1], "r²SCAN+rVV10": [8.3, 9.1, 9.6], "optB88-vdW": [8.9, 9.6, 10.0], "RPBE": [8.3, 9.1, 9.6], "range": [0.8, 0.6, 0.5], "range_without_RPBE": [0.8, 0.6, 0.5]}}}, "in_rev-vdW-DF2": {"apart": {"Ni(CH2CHCH)(Cp)*": "Ni to 2 Al and 2 Ni; C to 1 Al and 1 Ni (×2); C to 1 Ni", "Ni(Cp)*": "Ni to 2 Al and 2 Ni", "CH2CHCH*": "C to 1 Al and 1 Ni (×2); C to 1 Ni"}, "along_the_path": {"before": {"eV_against_the_top_on_the_structures_mesh": -0.02, "parting_Ni1–C12_Å": 2.08, "bonded": "Ni to 2 Al and 2 Ni; C to 1 Al and 1 Ni; C to 1 Ni; C to 1 Al"}, "top": {"eV_against_the_top_on_the_structures_mesh": 0.0, "parting_Ni1–C12_Å": 2.38, "bonded": "Ni to 2 Al and 2 Ni; C to 1 Al and 2 Ni; C to 1 Ni; C to 1 Al"}, "after": {"eV_against_the_top_on_the_structures_mesh": -0.09, "parting_Ni1–C12_Å": 3.03, "bonded": "Ni to 2 Al and 2 Ni; C to 1 Al and 2 Ni; C to 1 Ni; C to 1 Al"}}, "at_the_top": {"bonds_to_the_slab_Å": {"Ni1–Ni(s)": [2.39, 2.6], "Ni1–Al(s)": [2.5, 2.65], "C12–Ni(s)": [1.94, 2.26], "C12–Al(s)": [2.27], "C14–Ni(s)": [2.18], "C16–Al(s)": [2.05]}, "own_bonds_Å": {"Ni1–C2": 2.16, "Ni1–C4": 2.14, "C2–C4": 1.42, "Ni1–C6": 2.09, "C4–C6": 1.44, "Ni1–C8": 2.11, "C6–C8": 1.44, "Ni1–C10": 2.15, "C2–C10": 1.43, "C8–C10": 1.42, "C12–C14": 1.43, "C14–C16": 1.48}, "bader_charge_e": -1.53, "bader_charges_e": {"Ni1": -0.09, "C2": -0.09, "C4": -0.11, "C6": -0.12, "C8": -0.11, "C10": -0.1, "C12": -0.56, "C14": -0.1, "C16": -0.55}, "work_function_eV": {"clean": 4.89, "with_it": 4.07}, "d_band_centre_of_the_bonded_atoms_when_clean_eV": -1.53, "largest_move_of_a_slab_atom_Å": 0.21, "wavenumbers_cm-1": "66i 51 56 85 121 139 150 178 219 265 275 333 351 416 460 534 558 571 596 759 780 788 800 809 811 867 871 881 930 957 983 998 1038 1039 1042 1107 1151 1209 1244 1320 1329 1334 1377 1397 1414 2767 2928 2979 3009 3121 3128 3137 3138 3152", "structure_Å": "Ni1 0.00 0.00 1.73; C2 -0.12 0.59 3.81; H3 0.06 1.59 4.20; C4 -1.37 0.08 3.37; H5 -2.33 0.60 3.39; C6 -1.16 -1.27 2.92; H7 -1.92 -1.96 2.58; C8 0.23 -1.58 3.11; H9 0.71 -2.54 2.90; C10 0.87 -0.43 3.65; H11 1.92 -0.34 3.91; C12 1.63 1.70 1.41; H13 2.48 1.16 1.90; C14 1.48 3.01 1.98; H15 2.27 3.36 2.67; C16 0.15 3.64 2.06; H17 0.16 4.65 2.49; H18 -0.59 3.02 2.59; Al(s) -1.83 1.01 0.10; Al(s) 1.36 -1.26 0.05; Ni(s) 0.67 1.23 -0.21; Ni(s) -1.15 -1.38 -0.14; Al(s) 3.19 1.01 -0.09; Ni(s) 2.28 3.33 -0.02; Al(s) -0.41 3.53 0.10"}}, "run_times": ["a search for a fragment's poses with the learned potential PET-MAD (82 atoms): 820 s on 16 vCPUs (AMD EPYC).", "a search for a step's saddles with the learned potential PET-MAD (82 atoms): 1,117 s on 16 vCPUs (AMD EPYC).", "rev-vdW-DF2 search for a saddle and its ends in our DFT code, with the learned potential PET-MAD choosing the steps, 2 runs (82 atoms): 461 to 497 s each on 16 vCPUs (AMD EPYC).", "rev-vdW-DF2 relaxation of a slab in our DFT code (64 atoms): 23 s on 16 vCPUs (AMD EPYC).", "rev-vdW-DF2 single point on a slab in our DFT code, with a search for lower electronic states, 3 runs (64 to 82 atoms): 12 to 232 s each on 16 vCPUs (AMD EPYC).", "r²SCAN+rVV10 single point on a slab in our DFT code, with a search for lower electronic states, 2 runs (64 to 82 atoms): 68 to 102 s each on 16 vCPUs (AMD EPYC).", "optB88-vdW single point on a slab in our DFT code, with a search for lower electronic states, 2 runs (64 to 82 atoms): 25 to 51 s each on 16 vCPUs (AMD EPYC).", "RPBE single point on a slab in our DFT code, with a search for lower electronic states, 2 runs (64 to 82 atoms): 17 to 39 s each on 16 vCPUs (AMD EPYC).", "searches for saddles and their ends with a learned potential, and not DFT (82 atoms): 18 s on one shared H100.", "rev-vdW-DF2 force constants of an adsorbate by finite differences in our DFT code, 3 runs (82 atoms): 374 to 474 s each on 16 vCPUs (AMD EPYC)."]}